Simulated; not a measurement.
{"material": "amorphous Zr₀.₉Hf₀.₁O₂ on 3C-SiC", "family": "amorphous insulators on silicon, germanium and other cubic channels", "design": {"channel": "3C-SiC", "host": "Zr", "guest": "Hf", "share": 0.1, "nitrogen": 0}, "what": "one periodic stack of amorphous Zr₀.₉Hf₀.₁O₂ and 3C-SiC(001), with two interfaces", "formula": "Hf3Zr24C60O74Si70", "method": "A stack is periodic, with two abrupt interfaces on 3C-SiC(001), and has no native oxide, interlayer, hydrogen or fixed charge. Both of the channel's faces end in Si. The insulator has just enough extra anions to take the electrons of the faces' cut bonds. The insulator was melted and quenched between the faces by the learned potential PET-MAD, with every mass set to 25 u, under restraints that keep the channel whole, its back bonds free of anions, the anions apart and the film unpolarised. Then r²SCAN relaxed it for up to about eight steps at one k-point, with the channel's inner planes held, and lined up the two sides by the potentials at their atoms. The insulator's edges are medians over 6 cells of the glass alone, which PET-MAD quenched and r²SCAN relaxed. They are from PBE0 with 1/ε∞ of exact exchange, in one snapshot of PET-MAD's zero-point and 300 K vibrations. The channel's edges are HSE06's at r²SCAN's lattice, with the valence edge raised as spin–orbit coupling raises r²SCAN's. The code is our DFT code, but for the channel's lattice and spin–orbit shift and the glass's ε∞, which are VASP's.", "check_against_measurements": {"summary": "This method failed its check, against internal photoemission from one group on 12 channels and photoemission from seven groups on silicon. Between channels, a change in the insulator's conduction edge over the channel's valence edge was 0.68 eV off (root mean square), where 0.5 was allowed and predicting no change gives 0.70. A change of insulator was 0.69 eV off for electrons, against 0.64, and 0.87 for holes, against 0.92. Without silica, both were about twice as far off as predicting no change. Against internal photoemission, the conduction edges of insulators other than silica lay 0.5 eV too low on silicon, on average, and 0.5 eV too high on germanium. Barriers for holes were 0.7 eV too high on average, and Al₂O₃'s and HfO₂'s on silicon 0.9 to 2.3 eV too high. Nine of the alloy channels weren't compared, SiGe among them. The channel's gap, which the barrier for electrons subtracts, is unchecked, as are the density, the permittivity and the bonds.", "properties": {}}, "caveats": ["The potential feels no long-range field, and it sets where the ions near the interface end up, and so the interface's dipole. Melting eight pairs again in r²SCAN moved their mean barriers by up to 0.7 eV, and the standard errors leave that out.", "A stack has a gap if r²SCAN gives it over 0.3 eV at its one k-point. The others are averaged in, and the mean is unsound if they are the majority.", "By our own rule, a cell is partly crystallised if its cations' strongest Bragg peak is over half a perfect crystal's. Glassy ones have 0.15 to 0.4 of it, and some lie between.", "The hybrid's gaps of these glasses can miss those of real films by about 2 eV either way. Silica's is 9.9 eV against a measured 8.9 (Afanas'ev and Stesmans, 2000)."], "this_stack": {"electron_barrier_ev": 2.187, "hole_barrier_ev": 1.168, "r2scan_gap_at_one_k_point_ev": 2.591}, "mean_of_all_stacks": {"electron_barrier_ev": 2.061, "hole_barrier_ev": 1.294, "percent_with_a_gap": 100.0}, "partly_crystallised": false, "strongest_bragg_peak_of_the_cations": 0.328, "mean_atom_of_the_channel_faces": {"bonds_to_insulator_anions": 2.05, "bonds_to_insulator_cations": 0.0, "bonds_along_the_face": 0.0, "share_with_under_four_bonds": 0.0}, "largest_force_left_ev_angstrom": 0.12, "quench_ps": 13.8, "structure_from_learned_potential": {"lattice_angstrom": [[8.708, 4.354, 0.0], [-4.354, 8.708, 0.0], [0.0, 0.0, 28.725]], "sites_fractional": [["Si", 0.0074, 0.0031, 0.448], ["Si", 0.282, 0.0932, 0.4544], ["Si", 0.2041, 0.4016, 0.4526], ["Si", 0.4949, 0.503, 0.4524], ["Si", 0.3667, 0.7868, 0.4543], ["Si", 0.7241, 0.9152, 0.4628], ["Si", 0.6252, 0.2212, 0.4638], ["Si", 0.9186, 0.3082, 0.4499], ["Si", 0.7926, 0.5998, 0.4535], ["Si", 0.0831, 0.6963, 0.451], ["C", 0.2512, 0.2487, 0.4167], ["C", 0.3434, 0.9463, 0.4179], ["C", 0.4399, 0.6495, 0.4158], ["C", 0.5511, 0.3484, 0.4195], ["C", 0.6507, 0.0569, 0.4245], ["C", 0.7446, 0.758, 0.4203], ["C", 0.851, 0.454, 0.4153], ["C", 0.955, 0.1544, 0.4137], ["C", 0.0474, 0.8483, 0.4136], ["C", 0.1471, 0.5485, 0.4156], ["Si", 0.1036, 0.2017, 0.377], ["Si", 0.1988, 0.8984, 0.3774], ["Si", 0.2963, 0.5985, 0.3775], ["Si", 0.4029, 0.2976, 0.3798], ["Si", 0.5004, 0.0006, 0.3824], ["Si", 0.596, 0.7038, 0.3804], ["Si", 0.6995, 0.3996, 0.379], ["Si", 0.7984, 0.102, 0.3798], ["Si", 0.8945, 0.8003, 0.3786], ["Si", 0.999, 0.5006, 0.3775], ["C", 0.15, 0.05, 0.3411], ["C", 0.45, 0.15, 0.3411], ["C", 0.35, 0.45, 0.3411], ["C", 0.65, 0.55, 0.3411], ["C", 0.55, 0.85, 0.3411], ["C", 0.85, 0.95, 0.3411], ["C", 0.75, 0.25, 0.3411], ["C", 0.05, 0.35, 0.3411], ["C", 0.95, 0.65, 0.3411], ["C", 0.25, 0.75, 0.3411], ["Si", 0.0, 0.0, 0.3032], ["Si", 0.3, 0.1, 0.3032], ["Si", 0.2, 0.4, 0.3032], ["Si", 0.5, 0.5, 0.3032], ["Si", 0.4, 0.8, 0.3032], ["Si", 0.7, 0.9, 0.3032], ["Si", 0.6, 0.2, 0.3032], ["Si", 0.9, 0.3, 0.3032], ["Si", 0.8, 0.6, 0.3032], ["Si", 0.1, 0.7, 0.3032], ["C", 0.25, 0.25, 0.2653], ["C", 0.35, 0.95, 0.2653], ["C", 0.45, 0.65, 0.2653], ["C", 0.55, 0.35, 0.2653], ["C", 0.65, 0.05, 0.2653], ["C", 0.75, 0.75, 0.2653], ["C", 0.85, 0.45, 0.2653], ["C", 0.95, 0.15, 0.2653], ["C", 0.05, 0.85, 0.2653], ["C", 0.15, 0.55, 0.2653], ["Si", 0.1, 0.2, 0.2274], ["Si", 0.2, 0.9, 0.2274], ["Si", 0.3, 0.6, 0.2274], ["Si", 0.4, 0.3, 0.2274], ["Si", 0.5, 1.0, 0.2274], ["Si", 0.6, 0.7, 0.2274], ["Si", 0.7, 0.4, 0.2274], ["Si", 0.8, 0.1, 0.2274], ["Si", 0.9, 0.8, 0.2274], ["Si", 1.0, 0.5, 0.2274], ["C", 0.15, 0.05, 0.1895], ["C", 0.45, 0.15, 0.1895], ["C", 0.35, 0.45, 0.1895], ["C", 0.65, 0.55, 0.1895], ["C", 0.55, 0.85, 0.1895], ["C", 0.85, 0.95, 0.1895], ["C", 0.75, 0.25, 0.1895], ["C", 0.05, 0.35, 0.1895], ["C", 0.95, 0.65, 0.1895], ["C", 0.25, 0.75, 0.1895], ["Si", 0.0, 0.0, 0.1516], ["Si", 0.3, 0.1, 0.1516], ["Si", 0.2, 0.4, 0.1516], ["Si", 0.5, 0.5, 0.1516], ["Si", 0.4, 0.8, 0.1516], ["Si", 0.7, 0.9, 0.1516], ["Si", 0.6, 0.2, 0.1516], ["Si", 0.9, 0.3, 0.1516], ["Si", 0.8, 0.6, 0.1516], ["Si", 0.1, 0.7, 0.1516], ["C", 0.25, 0.25, 0.1137], ["C", 0.35, 0.95, 0.1137], ["C", 0.45, 0.65, 0.1137], ["C", 0.55, 0.35, 0.1137], ["C", 0.65, 0.05, 0.1137], ["C", 0.75, 0.75, 0.1137], ["C", 0.85, 0.45, 0.1137], ["C", 0.95, 0.15, 0.1137], ["C", 0.05, 0.85, 0.1137], ["C", 0.15, 0.55, 0.1137], ["Si", 0.098, 0.203, 0.0763], ["Si", 0.2024, 0.9049, 0.0744], ["Si", 0.2996, 0.6057, 0.0765], ["Si", 0.397, 0.3006, 0.076], ["Si", 0.4999, 0.0003, 0.0721], ["Si", 0.6022, 0.7013, 0.076], ["Si", 0.6998, 0.3948, 0.0765], ["Si", 0.7969, 0.0963, 0.0745], ["Si", 0.9012, 0.7995, 0.077], ["Si", 0.9995, 0.5019, 0.0773], ["C", 0.1463, 0.0573, 0.0365], ["C", 0.4399, 0.1546, 0.0332], ["C", 0.3463, 0.4542, 0.0403], ["C", 0.6528, 0.5461, 0.041], ["C", 0.5593, 0.8486, 0.0333], ["C", 0.8524, 0.9445, 0.0384], ["C", 0.7423, 0.2443, 0.0345], ["C", 0.0458, 0.3554, 0.0388], ["C", 0.9527, 0.6502, 0.0392], ["C", 0.2564, 0.7565, 0.0356], ["Si", 0.9959, 0.0002, 0.0002], ["Si", 0.2761, 0.1335, 0.9961], ["Si", 0.1922, 0.4231, 0.003], ["Si", 0.5003, 0.4992, 0.0058], ["Si", 0.4157, 0.7803, 0.9957], ["Si", 0.7252, 0.8719, 0.9953], ["Si", 0.5817, 0.2175, 0.994], ["Si", 0.8983, 0.2998, 0.0017], ["Si", 0.805, 0.5863, 0.0046], ["Si", 0.0999, 0.7092, 0.0016], ["O", 0.785, 0.2666, 0.4802], ["O", 0.5637, 0.0659, 0.7765], ["O", 0.4744, 0.7985, 0.495], ["Zr", 0.9749, 0.1431, 0.7758], ["Zr", 0.561, 0.4525, 0.6745], ["O", 0.0351, 0.4897, 0.6972], ["O", 0.7284, 0.4532, 0.7267], ["O", 0.4136, 0.8614, 0.9477], ["O", 0.0484, 0.8532, 0.9745], ["O", 0.0987, 0.3702, 0.8856], ["O", 0.5286, 0.6656, 0.6718], ["O", 0.7435, 0.2945, 0.8959], ["O", 0.2355, 0.2883, 0.9723], ["Zr", 0.0613, 0.4838, 0.8303], ["O", 0.383, 0.1275, 0.4956], ["O", 0.7771, 0.9853, 0.6434], ["O", 0.2315, 0.2359, 0.7363], ["O", 0.3267, 0.979, 0.7375], ["Zr", 0.4558, 0.5164, 0.8061], ["Zr", 0.3105, 0.4982, 0.5918], ["O", 0.8812, 0.9602, 0.4805], ["Zr", 0.1715, 0.8284, 0.5916], ["O", 0.5013, 0.3811, 0.5908], ["O", 0.5768, 0.2489, 0.5188], ["O", 0.3475, 0.4549, 0.4816], ["Zr", 0.5105, 0.8485, 0.5607], ["O", 0.8555, 0.1673, 0.5629], ["O", 0.0598, 0.2116, 0.6605], ["Zr", 0.5699, 0.8855, 0.809], ["O", 0.2149, 0.6758, 0.7198], ["O", 0.4635, 0.3023, 0.7982], ["Hf", 0.8029, 0.602, 0.7809], ["Zr", 0.6625, 0.2561, 0.7697], ["Zr", 0.3894, 0.7831, 0.7116], ["O", 0.9806, 0.0619, 0.8872], ["O", 0.9658, 0.794, 0.5613], ["O", 0.878, 0.5575, 0.8542], ["O", 0.2493, 0.4974, 0.7978], ["O", 0.5514, 0.2501, 0.7071], ["O", 0.9385, 0.3912, 0.6069], ["O", 0.9453, 0.7526, 0.6521], ["O", 0.9419, 0.6467, 0.4785], ["O", 0.7552, 0.7144, 0.9722], ["O", 0.3506, 0.1757, 0.8698], ["Zr", 0.0481, 0.2182, 0.5913], ["O", 0.7882, 0.5122, 0.5475], ["O", 0.003, 0.6533, 0.7796], ["O", 0.9877, 0.358, 0.7847], ["Zr", 0.4418, 0.0144, 0.9028], ["O", 0.5488, 0.3727, 0.9729], ["Hf", 0.0249, 0.7694, 0.7173], ["Zr", 0.5938, 0.1003, 0.6592], ["O", 0.3729, 0.1341, 0.6412], ["O", 0.0592, 0.3525, 0.4803], ["O", 0.5568, 0.9137, 0.6874], ["O", 0.0554, 0.0115, 0.5923], ["O", 0.9536, 0.157, 0.9736], ["O", 0.6972, 0.7806, 0.5924], ["O", 0.3218, 0.4567, 0.6573], ["O", 0.2191, 0.7438, 0.4812], ["Zr", 0.7038, 0.4832, 0.8822], ["O", 0.702, 0.7316, 0.8184], ["O", 0.5747, 0.0555, 0.5873], ["O", 0.8496, 0.4465, 0.9734], ["O", 0.7674, 0.9631, 0.9515], ["O", 0.3767, 0.6969, 0.5829], ["O", 0.4401, 0.49, 0.7327], ["Zr", 0.883, 0.3675, 0.6795], ["O", 0.7048, 0.2884, 0.6391], ["O", 0.2335, 0.2987, 0.5686], ["O", 0.387, 0.9375, 0.8371], ["Zr", 0.1489, 0.1773, 0.8912], ["O", 0.6761, 0.4427, 0.8111], ["O", 0.4635, 0.7274, 0.7747], ["Zr", 0.7847, 0.0937, 0.8957], ["O", 0.2224, 0.8716, 0.6584], ["O", 0.7587, 0.5537, 0.6464], ["Zr", 0.2268, 0.4524, 0.7237], ["Zr", 0.8351, 0.9547, 0.5755], ["O", 0.1275, 0.6048, 0.5902], ["O", 0.0383, 0.9741, 0.7321], ["O", 0.6291, 0.9761, 0.8704], ["Zr", 0.7195, 0.3356, 0.5683], ["O", 0.3273, 0.9603, 0.5664], ["O", 0.2581, 0.0612, 0.9453], ["O", 0.8346, 0.2051, 0.7246], ["O", 0.1443, 0.1334, 0.8185], ["Hf", 0.4095, 0.1704, 0.5647], ["Zr", 0.7155, 0.7768, 0.6656], ["Zr", 0.347, 0.1291, 0.795], ["O", 0.1369, 0.0485, 0.4799], ["Zr", 0.9075, 0.6099, 0.5944], ["O", 0.146, 0.564, 0.974], ["Zr", 0.218, 0.078, 0.6858], ["O", 0.641, 0.5532, 0.4769], ["O", 0.4559, 0.6285, 0.9749], ["O", 0.5723, 0.1281, 0.9468], ["O", 0.6775, 0.921, 0.5175], ["O", 0.5111, 0.5443, 0.8724], ["O", 0.8071, 0.7506, 0.7294], ["O", 0.8065, 0.1379, 0.8139]]}, "structure_after_r2scan": {"lattice_angstrom": [[8.708, 4.354, 0.0], [-4.354, 8.708, 0.0], [0.0, 0.0, 28.725]], "sites_fractional": [["Si", 0.008, 0.0032, 0.4477], ["Si", 0.2841, 0.0897, 0.4557], ["Si", 0.2067, 0.401, 0.4527], ["Si", 0.4981, 0.5018, 0.4529], ["Si", 0.3694, 0.7867, 0.4546], ["Si", 0.727, 0.9081, 0.4621], ["Si", 0.6301, 0.216, 0.4616], ["Si", 0.9216, 0.308, 0.4502], ["Si", 0.7953, 0.5981, 0.4534], ["Si", 0.0856, 0.6962, 0.451], ["C", 0.2541, 0.2471, 0.4177], ["C", 0.3445, 0.9453, 0.4179], ["C", 0.4426, 0.6484, 0.4162], ["C", 0.5539, 0.3473, 0.4194], ["C", 0.653, 0.053, 0.4244], ["C", 0.7466, 0.7554, 0.4199], ["C", 0.8527, 0.4527, 0.4154], ["C", 0.9558, 0.1545, 0.4137], ["C", 0.0479, 0.8481, 0.4137], ["C", 0.1488, 0.5478, 0.4156], ["Si", 0.1051, 0.2016, 0.3774], ["Si", 0.1995, 0.8985, 0.3776], ["Si", 0.2979, 0.5987, 0.3778], ["Si", 0.4039, 0.2974, 0.38], ["Si", 0.5005, 0.9997, 0.3823], ["Si", 0.5968, 0.7031, 0.3804], ["Si", 0.701, 0.3996, 0.3791], ["Si", 0.7999, 0.1014, 0.3797], ["Si", 0.8958, 0.8, 0.3785], ["Si", 0.0004, 0.5006, 0.3777], ["C", 0.15, 0.05, 0.3411], ["C", 0.45, 0.15, 0.3411], ["C", 0.35, 0.45, 0.3411], ["C", 0.65, 0.55, 0.3411], ["C", 0.55, 0.85, 0.3411], ["C", 0.85, 0.95, 0.3411], ["C", 0.75, 0.25, 0.3411], ["C", 0.05, 0.35, 0.3411], ["C", 0.95, 0.65, 0.3411], ["C", 0.25, 0.75, 0.3411], ["Si", 0.0, 0.0, 0.3032], ["Si", 0.3, 0.1, 0.3032], ["Si", 0.2, 0.4, 0.3032], ["Si", 0.5, 0.5, 0.3032], ["Si", 0.4, 0.8, 0.3032], ["Si", 0.7, 0.9, 0.3032], ["Si", 0.6, 0.2, 0.3032], ["Si", 0.9, 0.3, 0.3032], ["Si", 0.8, 0.6, 0.3032], ["Si", 0.1, 0.7, 0.3032], ["C", 0.25, 0.25, 0.2653], ["C", 0.35, 0.95, 0.2653], ["C", 0.45, 0.65, 0.2653], ["C", 0.55, 0.35, 0.2653], ["C", 0.65, 0.05, 0.2653], ["C", 0.75, 0.75, 0.2653], ["C", 0.85, 0.45, 0.2653], ["C", 0.95, 0.15, 0.2653], ["C", 0.05, 0.85, 0.2653], ["C", 0.15, 0.55, 0.2653], ["Si", 0.1, 0.2, 0.2274], ["Si", 0.2, 0.9, 0.2274], ["Si", 0.3, 0.6, 0.2274], ["Si", 0.4, 0.3, 0.2274], ["Si", 0.5, 1.0, 0.2274], ["Si", 0.6, 0.7, 0.2274], ["Si", 0.7, 0.4, 0.2274], ["Si", 0.8, 0.1, 0.2274], ["Si", 0.9, 0.8, 0.2274], ["Si", 1.0, 0.5, 0.2274], ["C", 0.15, 0.05, 0.1895], ["C", 0.45, 0.15, 0.1895], ["C", 0.35, 0.45, 0.1895], ["C", 0.65, 0.55, 0.1895], ["C", 0.55, 0.85, 0.1895], ["C", 0.85, 0.95, 0.1895], ["C", 0.75, 0.25, 0.1895], ["C", 0.05, 0.35, 0.1895], ["C", 0.95, 0.65, 0.1895], ["C", 0.25, 0.75, 0.1895], ["Si", 0.0, 0.0, 0.1516], ["Si", 0.3, 0.1, 0.1516], ["Si", 0.2, 0.4, 0.1516], ["Si", 0.5, 0.5, 0.1516], ["Si", 0.4, 0.8, 0.1516], ["Si", 0.7, 0.9, 0.1516], ["Si", 0.6, 0.2, 0.1516], ["Si", 0.9, 0.3, 0.1516], ["Si", 0.8, 0.6, 0.1516], ["Si", 0.1, 0.7, 0.1516], ["C", 0.25, 0.25, 0.1137], ["C", 0.35, 0.95, 0.1137], ["C", 0.45, 0.65, 0.1137], ["C", 0.55, 0.35, 0.1137], ["C", 0.65, 0.05, 0.1137], ["C", 0.75, 0.75, 0.1137], ["C", 0.85, 0.45, 0.1137], ["C", 0.95, 0.15, 0.1137], ["C", 0.05, 0.85, 0.1137], ["C", 0.15, 0.55, 0.1137], ["Si", 0.0975, 0.2004, 0.075], ["Si", 0.2012, 0.9047, 0.0732], ["Si", 0.3007, 0.6039, 0.0762], ["Si", 0.3975, 0.2991, 0.0764], ["Si", 0.5002, 0.9987, 0.0727], ["Si", 0.6025, 0.7007, 0.0755], ["Si", 0.7002, 0.3957, 0.077], ["Si", 0.7988, 0.0969, 0.0753], ["Si", 0.9015, 0.7996, 0.0772], ["Si", 0.9995, 0.5017, 0.0773], ["C", 0.1419, 0.0546, 0.034], ["C", 0.4423, 0.1522, 0.035], ["C", 0.3467, 0.4506, 0.0405], ["C", 0.6521, 0.5446, 0.0408], ["C", 0.5601, 0.8489, 0.0328], ["C", 0.852, 0.9455, 0.0404], ["C", 0.7452, 0.2469, 0.0366], ["C", 0.0454, 0.3556, 0.039], ["C", 0.9522, 0.6501, 0.0395], ["C", 0.2588, 0.7539, 0.0357], ["Si", 0.9797, 0.9936, 0.9943], ["Si", 0.2811, 0.1288, 0.9978], ["Si", 0.1927, 0.419, 0.0034], ["Si", 0.5007, 0.4921, 0.0055], ["Si", 0.4185, 0.7752, 0.9953], ["Si", 0.7314, 0.8759, 0.9961], ["Si", 0.5898, 0.2112, 0.9978], ["Si", 0.897, 0.3037, 0.002], ["Si", 0.8032, 0.5894, 0.0049], ["Si", 0.1023, 0.7054, 0.0022], ["O", 0.7878, 0.2663, 0.4809], ["O", 0.6081, 0.058, 0.7807], ["O", 0.4751, 0.8004, 0.4957], ["Zr", 0.018, 0.1422, 0.7797], ["Zr", 0.6043, 0.4488, 0.6773], ["O", 0.0772, 0.4699, 0.7014], ["O", 0.7712, 0.4447, 0.7272], ["O", 0.4249, 0.8505, 0.946], ["O", 0.0556, 0.8454, 0.9748], ["O", 0.1497, 0.3803, 0.8874], ["O", 0.5717, 0.6622, 0.6765], ["O", 0.7672, 0.2866, 0.8973], ["O", 0.2345, 0.2824, 0.973], ["Zr", 0.1067, 0.491, 0.8322], ["O", 0.3784, 0.1057, 0.4998], ["O", 0.8099, 0.9775, 0.6421], ["O", 0.2675, 0.2317, 0.7393], ["O", 0.3677, 0.9763, 0.741], ["Zr", 0.5001, 0.512, 0.8077], ["Zr", 0.3385, 0.4772, 0.5931], ["O", 0.8818, 0.962, 0.4805], ["Zr", 0.1726, 0.8191, 0.5986], ["O", 0.5192, 0.3481, 0.5883], ["O", 0.5805, 0.2269, 0.5161], ["O", 0.3509, 0.4522, 0.4816], ["Zr", 0.5303, 0.8228, 0.5618], ["O", 0.8746, 0.1587, 0.5622], ["O", 0.0906, 0.1929, 0.66], ["Zr", 0.6154, 0.8802, 0.814], ["O", 0.2603, 0.6662, 0.7204], ["O", 0.5065, 0.2953, 0.8005], ["Hf", 0.8531, 0.5913, 0.7792], ["Zr", 0.7038, 0.2486, 0.7713], ["Zr", 0.432, 0.7824, 0.7161], ["O", 0.0254, 0.0699, 0.892], ["O", 0.983, 0.7787, 0.5601], ["O", 0.92, 0.5569, 0.8558], ["O", 0.2949, 0.4907, 0.7989], ["O", 0.5956, 0.2397, 0.7089], ["O", 0.9863, 0.3877, 0.6091], ["O", 0.9991, 0.7495, 0.6498], ["O", 0.9436, 0.646, 0.4781], ["O", 0.7531, 0.7182, 0.973], ["O", 0.3965, 0.1742, 0.8733], ["Zr", 0.0682, 0.205, 0.5908], ["O", 0.8067, 0.4905, 0.5498], ["O", 0.0509, 0.6526, 0.7804], ["O", 0.0216, 0.3588, 0.7915], ["Zr", 0.4757, 0.0072, 0.9062], ["O", 0.5471, 0.3603, 0.9743], ["Hf", 0.0738, 0.7706, 0.7171], ["Zr", 0.6272, 0.093, 0.6584], ["O", 0.4075, 0.1208, 0.6443], ["O", 0.062, 0.3526, 0.4805], ["O", 0.5988, 0.9106, 0.6909], ["O", 0.0685, 0.9978, 0.5897], ["O", 0.9473, 0.1673, 0.9723], ["O", 0.7263, 0.7695, 0.5944], ["O", 0.369, 0.4455, 0.6598], ["O", 0.2216, 0.7425, 0.4806], ["Zr", 0.7478, 0.4789, 0.8828], ["O", 0.7475, 0.7247, 0.8139], ["O", 0.6028, 0.042, 0.5868], ["O", 0.8475, 0.4506, 0.9731], ["O", 0.8288, 0.9551, 0.9553], ["O", 0.4408, 0.6484, 0.5816], ["O", 0.4895, 0.4826, 0.7357], ["Zr", 0.9241, 0.3585, 0.6794], ["O", 0.7367, 0.2853, 0.6377], ["O", 0.2552, 0.2783, 0.571], ["O", 0.4285, 0.9341, 0.8401], ["Zr", 0.1945, 0.1869, 0.8939], ["O", 0.7201, 0.437, 0.8119], ["O", 0.4978, 0.7265, 0.779], ["Zr", 0.8282, 0.0939, 0.897], ["O", 0.2412, 0.8696, 0.6654], ["O", 0.8021, 0.5509, 0.6487], ["Zr", 0.2733, 0.4474, 0.725], ["Zr", 0.8514, 0.9417, 0.5718], ["O", 0.1627, 0.6009, 0.5905], ["O", 0.0786, 0.9723, 0.737], ["O", 0.671, 0.9625, 0.8771], ["Zr", 0.7278, 0.3135, 0.5641], ["O", 0.3507, 0.9295, 0.575], ["O", 0.2916, 0.0612, 0.9464], ["O", 0.8811, 0.2025, 0.7282], ["O", 0.1887, 0.1328, 0.8219], ["Hf", 0.4279, 0.1483, 0.5662], ["Zr", 0.755, 0.7747, 0.6664], ["Zr", 0.3896, 0.123, 0.7978], ["O", 0.136, 0.0484, 0.4796], ["Zr", 0.9329, 0.5941, 0.5933], ["O", 0.1466, 0.5598, 0.9752], ["Zr", 0.2523, 0.0752, 0.6895], ["O", 0.645, 0.5505, 0.4782], ["O", 0.4556, 0.6217, 0.9753], ["O", 0.6091, 0.103, 0.9557], ["O", 0.6912, 0.8914, 0.5175], ["O", 0.5597, 0.5487, 0.8732], ["O", 0.86, 0.7374, 0.7268], ["O", 0.849, 0.1291, 0.8179]]}, "definitions": "The barrier for holes is the channel's valence edge less the insulator's, and that for electrons is the insulator's conduction edge less the channel's. By our own rule, the glass's valence edge passes over one filled level for every 20 anions, which in oxides usually puts it 0.2 to 0.7 eV under the highest, and with nitrogen can put it further. Its conduction edge passes over up to as many empty levels that are spread over fewer than ten atoms.", "run_times": ["r²SCAN and HSE06 on the channel's crystal in our DFT code (8 atoms): 9 s on 16 vCPUs (AMD EPYC).", "melt, quench and vibrations of the glass with PET-MAD, 6 runs (99 atoms): 2,124 to 2,845 s each on 4 vCPUs (AMD EPYC).", "r²SCAN relaxation of the glass in our DFT code, 6 runs (99 atoms): 138 to 307 s each on 16 vCPUs (AMD EPYC).", "levels of the glass in our DFT code, once with HSE06 and twice with dielectric-dependent PBE0, 6 runs (99 atoms): 221 to 571 s each on 16 vCPUs (AMD EPYC, Intel Xeon).", "melt and quench of the insulator on the channel with PET-MAD, 10 runs (231 atoms): 583 to 1,008 s each on 16 vCPUs (AMD EPYC, Intel Xeon).", "r²SCAN relaxation of the stack in our DFT code, 10 runs (231 atoms): 74 to 255 s each on 16 vCPUs (AMD EPYC, Intel Xeon)."]}